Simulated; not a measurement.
{"formula": "CsKUCl6", "space_group": "P-31c", "property": "band gap", "method": {"name": "HSE06, without phonons or spin–orbit coupling", "program": "dft", "known_error": "We have no test on such magnets, and in our tests on four magnetic dioxides of actinides HSE06 missed the measured gap by 0.3 eV on average."}, "notes": ["Spin–orbit coupling, which is left out, splits a partly filled f shell, and may change this gap markedly.", "The remaining notes are on the crystal's structure and ground state.", "The ground state's moments on uranium are the spins alone, without the orbital moments that spin–orbit coupling brings. The real moments on uranium, and their order, may be quite different, or they may vanish.", "r²SCAN+U can choose the wrong magnetic order, or give one to a crystal that really has none."], "caution": "Some of these results are doubtful; see the notes after them.", "structure": {"cell": {"a": 7.737, "c": 14.043}, "sites": [["Cs", "2b", 0, 0, 0], ["K", "2c", "1/3", "2/3", 0.25], ["U", "2d", "2/3", "1/3", 0.25], ["Cl", "12i", 0.048, 0.3961, 0.641]], "relaxed_in": "r²SCAN+U (U = 1 eV on uranium)", "starting_structure": "a calculated one from the Alexandria database"}, "values": {"band_gap_eV": 3.33, "gap_type": "direct", "valence_top_at": "M", "conduction_bottom_at": "M", "least_direct_gap_eV": 3.33, "band_gap_with_spin_orbit_eV": null, "sizes_of_the_largest_moments_within_atomic_spheres_μB": {"U": 1.88}}, "ground_state": {"method": "r²SCAN+U", "program": "dft", "energy_above_hull_meV_per_atom": 29, "band_gap_eV": 1.93, "band_gap_with_spin_orbit_eV": 1.59, "magnetic_order": "ferromagnetic", "kind_of_order_is_decided_in_this_method": false}, "notes_on_the_results": {"notes": ["Both edges belong to the majority spin.", "HSE06's state is the lower of two that were found with the d or f orbitals filled differently, by 92 meV per atom.", "HSE06 with spin–orbit coupling isn't set up here for magnets. The change that the coupling makes in r²SCAN+U would leave a gap of 2.99 eV, but what it does to this partly filled shell there needn't hold in HSE06.", "The remaining notes are on the crystal's structure and ground state.", "The magnetic order is undecided, since the lowest states are too close to rank with confidence. The spins lie 7.7 Å or more apart and hardly couple, so they would be paramagnetic at all but the lowest temperatures."]}, "run_times": {"this_property": ["HSE06 single point with band energies (18 atoms, 12 k-points, bands at 2 k-points, spin-polarised): 6.9 min on 16 vCPUs (Intel Xeon).", "HSE06 single point with band energies (18 atoms, 12 k-points, bands at 2 k-points, spin-polarised): 3.2 min on 32 vCPUs (Intel Xeon).", "PBEsol+U single point, 2 runs (18 atoms, 4 k-points, spin-polarised): 10 to 14 s each on 4 vCPUs.", "PBEsol+U search for the lowest filling of the orbitals (18 atoms, 4 k-points, spin-polarised, light settings): 47 s on 4 vCPUs (Intel Xeon).", "Together these used 3.6 vCPU-hours."]}}